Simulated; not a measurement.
{"formula": "Ni2RhS4", "space_group": "P-1", "property": "plasma frequency and Fermi velocity", "method": {"name": "r²SCAN", "program": "The DFT code and BoltzTraP2 26.3.1", "known_error": "In our tests on 28 metals, its plasma frequencies missed the measured ones by 13% in the median and were mostly too high, most of all in the magnets Fe and FeSn, at 1.7 and 2.6 times the measured."}, "notes": ["BoltzTraP2 interpolated the bands from 1353 irreducible k-points. The sums over the Fermi surface are at 300 K, without spin–orbit coupling. The plasma frequency is Drude's, unscreened. All electrons are taken to have one mean free path λ, which isn't calculated. Correlations that make electrons heavier are left out.", "These are the figures of the magnetic order that is given, and can change much with that order.", "The remaining notes are on the crystal's structure and ground state.", "Without a U, r²SCAN can turn an insulating sulfide or selenide with moments into a metal, as r²SCAN did GaV₄S₈ in our tests, though most such metals had no gap in HSE06 either."], "caution": "The crystal's structure or ground state is in some doubt; see the notes after the results.", "values": {"plasma_frequency_eV": 1.57, "rms_fermi_velocity_1e5_m_per_s": 2.22, "resistivity_times_mean_free_path_1e-16_ohm_m2": 49.7, "lowest_plasma_frequency_eV": 1.02, "highest_plasma_frequency_eV": 2.12, "resistivity_times_mean_free_path_along_best_axis_1e-16_ohm_m2": 30.1, "resistivity_times_mean_free_path_along_worst_axis_1e-16_ohm_m2": 91.7}, "structure": {"cell": {"a": 3.651, "b": 5.712, "c": 5.793, "alpha": 64.9, "beta": 78.21, "gamma": 84.89}, "sites": [["Ni", "2i", 0.3489, 0.3109, 0.4473], ["Rh", "1a", 0, 0, 0], ["S", "2i", 0.1029, 0.4537, 0.7461], ["S", "2i", 0.415, 0.0377, 0.2531]], "relaxed_in": "r²SCAN", "starting_structure": "a calculated one from the Alexandria database"}, "ground_state": {"method": "r²SCAN", "program": "dft", "energy_above_hull_meV_per_atom": 44, "magnetic_order": "antiferromagnetic"}, "notes_on_the_results": {"notes": ["The plasma frequency is 2.12 eV at 9° from [1−1−1], 1.38 at 12° from a and 1.02 at 11° from [01−1], with a root mean square of 1.57. On their own k-mesh, these sums have 0.29 states per eV and atom at the Fermi level.", "The resistivity times λ is 30.1 × 10⁻¹⁶ Ω m² at 9° from [1−1−1], 61.7 at 17° from a and 91.7 at 6° from [01−1], with a harmonic mean of 49.7.", "The remaining notes are on the crystal's structure and ground state.", "The crystal lies 44 meV per atom above another structure of this formula, one from the Materials Project in space group Imma.", "DFT often gives a metal weak moments that the real one lacks, so this one's may not be real."]}, "run_times": {"this_property": ["r²SCAN single point with band energies, 7 runs (14 atoms, 480 k-points, spin-polarised): from 37 s (bands at 170 k-points) to 68 s (bands at 451 k-points) on 16 vCPUs (AMD EPYC), summing to 6.5 min.", "BoltzTraP2, band interpolation and Boltzmann transport, 3 runs (14 atoms, 12 bands): from 4 s (170 irreducible k-points) to 9 s (1,353 irreducible k-points) on 4 vCPUs (Intel Xeon), summing to 18 s.", "Together these used 1.7 vCPU-hours."]}}